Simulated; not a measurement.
{"formula": "BaSr2SiO", "space_group": "P4/mmm", "property": "plasma frequency and Fermi velocity", "method": {"name": "r²SCAN+rVV10", "program": "The DFT code and BoltzTraP2 26.3.1", "known_error": "In our tests on 28 metals, its plasma frequencies missed the measured ones by 13% in the median and were mostly too high, most of all in the magnets Fe and FeSn, at 1.7 and 2.6 times the measured."}, "caution": "Some of these results are doubtful; see the notes after them.", "values": {"plasma_frequency_eV": null, "rms_fermi_velocity_1e5_m_per_s": null, "resistivity_times_mean_free_path_1e-16_ohm_m2": null}, "structure": {"cell": {"a": 5.076, "c": 5.249}, "sites": [["Ba", "1a", 0, 0, 0], ["Sr", "2e", 0, 0.5, 0.5], ["Si", "1c", 0.5, 0.5, 0], ["O", "1b", 0, 0, 0.5]], "relaxed_in": "r²SCAN+rVV10", "starting_structure": "a calculated one from the Alexandria database"}, "ground_state": {"method": "r²SCAN+rVV10", "program": "dft", "energy_above_hull_meV_per_atom": 62, "magnetic_order": "none"}, "notes_on_the_results": {"notes": ["BoltzTraP2 interpolated the bands from 12972 irreducible k-points. The sums over the Fermi surface are at 300 K, without spin–orbit coupling. The plasma frequency is Drude's, unscreened. All electrons are taken to have one mean free path λ, which isn't calculated. Correlations that make electrons heavier are left out. The figures below failed a check, so they are only a guide, and aren't given as values.", "The plasma frequency is 0.52 eV in the ab plane and 0.41 along c, with a root mean square of 0.48. The root-mean-square velocity is 4.28 × 10⁵ m/s. On their own k-mesh, these sums have 0.013 states per eV and atom at the Fermi level.", "The resistivity times λ is 852 × 10⁻¹⁶ Ω m² in the ab plane and 1200 along c, with a harmonic mean of 935. A product of over 999 isn't given as a value, since it is only rough, and the k-mesh's noise can make it far too low.", "With under 0.02 states per eV and atom at the Fermi level the sums are unsure, since the k-meshes may miss or misjudge such small pockets of carriers.", "The remaining notes are on the crystal's structure and ground state.", "The ground state's bands, in r²SCAN+rVV10, touch or overlap only slightly, and that functional can close a real gap."]}, "run_times": {"this_property": ["r²SCAN+rVV10 single point with band energies, 2 runs (5 atoms, 144 k-points): 9 s (bands at 70 k-points) and 11 s (bands at 150 k-points) on 4 vCPUs (AMD EPYC).", "r²SCAN+rVV10 single point with band energies, 17 runs (5 atoms, 144 k-points): from 5 s (bands at 320 k-points) to 19 s (bands at 2,594 k-points) on 16 vCPUs, summing to 3.2 min.", "BoltzTraP2, band interpolation and Boltzmann transport, 5 runs (5 atoms, 7 bands): from 3 s (70 irreducible k-points) to 39 s (2,380 irreducible k-points) on 4 vCPUs (AMD EPYC), summing to 57 s.", "BoltzTraP2, band interpolation and Boltzmann transport, 2 runs (5 atoms, 7 bands): 3.2 min (6,327 irreducible k-points) and 14 min (12,972 irreducible k-points) on 32 vCPUs.", "Together these used 10 vCPU-hours."]}}